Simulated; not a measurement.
{"formula": "SrCaZnSn", "space_group": "F-43m", "property": "relaxed structure and formation energy", "method": {"name": "r²SCAN", "program": "dft", "known_error": "On alloys and other crystals with few anions or none in our tests, it missed measured formation enthalpies by 0.05 eV per atom and volumes by 1.5% on average. Its competing phases and elements may have used any of our builds. Put on one zero, their energies agreed within 0.13 meV per atom in nine of ten, but about one magnetic run in fifty ended in another state."}, "notes": ["A learned potential took the relaxation's first steps, and DFT finished it. No distortion of lower symmetry was looked for, except any that an order of spins or orbitals brings, so the crystal may be unstable against one.", "The values with spin–orbit coupling rest on a further run, with no atom moved. All the others leave it out.", "The hull is built from a list of measured and predicted phases of these elements, in the same method. Most of those were relaxed by a learned potential and then loosely by DFT, which in a few left the potential's cell as it was.", "The formation energy is relative to fcc Sr (ferromagnetic in r²SCAN, unlike the real metal; the moments lower that metal by about 8 meV per Sr atom), fcc Ca, hcp Zn and grey Sn.", "Our list of phases has no other structure of this formula, so none was compared.", "r²SCAN puts grey tin, the reference for Sn, about 0.1 eV per atom too far below white tin, the metal (against the real difference in Mehl et al., arXiv:2010.07168). So a metal's formation energy can be about 0.1 eV too high for each Sn atom, as our fit to measured intermetallics also finds, with a wide scatter. That changes its energy above the hull only where elemental Sn is a competing phase."], "caution": "Some of these results are doubtful; see the notes after them.", "values": {"formation_energy_eV_per_atom": -0.53, "energy_above_hull_meV_per_atom": 119, "cohesive_energy_eV_per_atom": 2.68, "band_gap_eV": 0.0, "states_at_fermi_level_per_eV_per_atom": 0.06, "unenhanced_sommerfeld_coefficient_mJ_per_K2_per_mol_of_atoms": 0.15, "density_g_per_cm3": 4.45, "volume_Å3_per_atom": 29.08, "magnetic_order": "none", "formation_energy_with_spin_orbit_eV_per_atom": -0.531, "band_gap_with_spin_orbit_eV": 0.0, "states_at_fermi_level_with_spin_orbit_per_eV_per_atom": 0.06, "dimensions_of_bonding": 3, "is_polar": false, "nearest_neighbours_Å": {"Ca–Zn": 3.36, "Sr–Sn": 3.36}, "neighbours": {"Sr": "4 Sn at 3.36 Å, 4 Zn at 3.36 Å and 6 Ca at 3.87 Å", "Ca": "4 Zn at 3.36 Å, 4 Sn at 3.36 Å and 6 Sr at 3.87 Å", "Zn": "4 Ca at 3.36 Å and 4 Sr at 3.36 Å", "Sn": "4 Sr at 3.36 Å and 4 Ca at 3.36 Å"}, "shortest_distances_of_other_pairs_Å": {"Zn–Sn": 3.87}, "lowest_mixture_of_other_formulas": [{"formula": "SrCaSn", "space_group": "Pnma", "share_of_atoms": 0.696, "formation_energy_eV_per_atom": -0.808, "structure_is_from": "the Materials Project"}, {"formula": "Sr4Zn51", "space_group": "R-3", "share_of_atoms": 0.25, "formation_energy_eV_per_atom": -0.219, "structure_is_from": "the Materials Project"}, {"formula": "CaZnSn", "space_group": "P6_3mc", "share_of_atoms": 0.054, "formation_energy_eV_per_atom": -0.59, "structure_is_from": "the Materials Project"}], "energy_above_that_mixture_meV_per_atom": 119}, "structure": {"cell": {"a": 7.749}, "sites": [["Sr", "4a", 0, 0, 0], ["Ca", "4b", 0.5, 0.5, 0.5], ["Zn", "4c", 0.25, 0.25, 0.25], ["Sn", "4d", 0.75, 0.75, 0.75]], "relaxed_in": "r²SCAN", "before_relaxation": {"source": "a calculated one from the Alexandria database", "space_group": "F-43m", "cell": {"a": 7.786}, "sites": [["Sr", "4a", 0, 0, 0], ["Ca", "4b", 0.5, 0.5, 0.5], ["Zn", "4c", 0.25, 0.25, 0.25], ["Sn", "4d", 0.75, 0.75, 0.75]]}}, "notes_on_the_results": {"notes": ["The states at the Fermi level are averaged over about 0.1 eV. Its bands overlap so little that this average may be what gives it most of them, so they and the Sommerfeld coefficient are only rough.", "No moments survive from a start with parallel spins.", "Any gap is under 0.05 eV, as the valence and conduction bands touch or nearly do.", "With spin–orbit coupling any gap is at most 0.05 eV.", "Its bands, in r²SCAN, touch or overlap only slightly, and that functional can close a real gap."]}, "run_times": {"relaxation_and_ground_state": ["The learned potential PET-MAD, first guess at the structure, which DFT may not use (4 atoms): 14 s on 4 vCPUs (AMD EPYC).", "r²SCAN single point, 4 runs (4 atoms): from 5 s (7×7×7 k-mesh, light settings) to 8 s (5×5×5 k-mesh, spin-polarised) on 4 vCPUs (AMD EPYC), summing to 26 s.", "r²SCAN relaxation, 3 runs (4 atoms): from 8 s (6×6×6 k-mesh, 4 steps) to 12 s (12×12×12 k-mesh, 4 steps) on 4 vCPUs (AMD EPYC), summing to 31 s.", "r²SCAN single point with band energies, 5 runs (4 atoms, 7×7×7 k-mesh): from 6 s (bands at 31 k-points) to 15 s (bands at 236 k-points) on 4 vCPUs (AMD EPYC), summing to 46 s.", "r²SCAN single point with density of states (4 atoms, 11×11×11 k-mesh): 15 s on 4 vCPUs (AMD EPYC).", "r²SCAN+SOC single point with density of states (4 atoms, 11×11×11 k-mesh): 22 s on 16 vCPUs (AMD EPYC).", "r²SCAN+SOC single point with band energies (4 atoms, 11×11×11 k-mesh, bands at 10 k-points): 8 s on 16 vCPUs (AMD EPYC).", "Together these used 17 vCPU-minutes."]}}